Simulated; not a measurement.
{"formula": "SrAcNpN4", "space_group": "I4mm", "property": "orbital make-up of the electronic states", "method": {"name": "r²SCAN, with Löwdin's projections of the states", "program": "our DFT code", "known_error": "In our tests on 61 crystals, our DFT code and VASP agreed within 0.05 eV on a centre and 1 point on a share nine times in ten, but another choice of orbitals often changes a share by 10 to 60% of itself, and typically moves a centre by 0.1 eV, or by 0.3 for an early metal's d and 0.7 for a metal's p."}, "notes": ["Our DFT code projects the states on free atoms' orbitals, made orthogonal by Löwdin's method, and our own script averages over energy, so counts and shares are approximate.", "A shell's centre is the mean energy of the middle 80% of its filled states, over all its element's atoms, and its marks are the means around their 10% and 90% points. Its count includes its share of the bonds, so a formally empty shell has one too.", "What a shell has below the lowest energy that is counted, as in the 2s bands of N, O and F, is left out, so its count can be short.", "Energies are from the valence-band top, and states are counted down to −12 eV. A shell may have gaps between its marks, so its centre is a mean and needn't be a level. Weight in a distant band can pull a mark far out, and the centre too.", "In reality the 5f states of Np are much changed by spin–orbit coupling and by correlation, which are left out, so their figures are only a rough guide.", "The shares of the highest filled and the lowest empty state are means over any states that are degenerate with them. Those within 0.3 eV can differ, since a flatter band nearby can outweigh that state.", "The rest of the states lies in shells that aren't named, such as most elements' outer s, or in no orbital, as between the atoms. Most metals' empty p shells aren't projected on, so their neighbours' counts and shares take in part of that weight.", "The empty d shell of Sr is projected on for the shares, and not for the counts.", "The d shells of Sr, Ac and Np are wide enough to take in part of the neighbours' states, so their weight in the filled states can be too high.", "The f shell of Ac is empty in the free atom, so its count is mixed in from other states, and its weight in the filled states depends much on the projection.", "The remaining notes are on the crystal's structure and ground state.", "With spin–orbit coupling a gap in r²SCAN is usually too narrow, so it needn't be nearer the real one than the gap without."], "values": {"filled_shells": {"Ac 6d": {"electrons_per_atom": 1.3, "centre_eV": -2.57, "lower_mark_eV": -7.5, "upper_mark_eV": -0.8}, "Ac 5f": {"electrons_per_atom": 0.4, "centre_eV": -2.1, "lower_mark_eV": -7.6, "upper_mark_eV": -0.3}, "Np 6d": {"electrons_per_atom": 2.0, "centre_eV": -3.41, "lower_mark_eV": -4.8, "upper_mark_eV": -2.0}, "Np 5f": {"electrons_per_atom": 3.8, "centre_eV": -1.92, "lower_mark_eV": -3.6, "upper_mark_eV": -0.7}, "N 2p": {"electrons_per_atom": 3.8, "centre_eV": -2.17, "lower_mark_eV": -3.8, "upper_mark_eV": -0.5}}, "shares_within_0.3_eV_of_the_valence_band_top_percent": {"N 2p": 74, "Np 5f": 9, "Ac 6d": 3, "Ac 5f": 3, "Sr 4d": 3, "the rest": 8}, "shares_within_0.3_eV_of_the_conduction_band_bottom_percent": {"Np 5f": 97, "Ac 6d": 1, "N 2p": 1}, "shares_of_the_highest_filled_state_percent": {"N 2p": 68, "Np 5f": 17, "Ac 5f": 3, "the rest": 11}, "shares_of_the_lowest_empty_state_percent": {"Np 5f": 96, "Ac 6d": 2, "Sr 4d": 1}}, "structure": {"cell": {"a": 4.246, "c": 13.014}, "sites": [["Sr", "2a", 0, 0, 0], ["Ac", "2a", 0, 0, 0.2921], ["Np", "2a", 0, 0, 0.6424], ["N", "2a", 0, 0, 0.4876], ["N", "2a", 0, 0, 0.8011], ["N", "4b", 0, 0.5, 0.1488]], "relaxed_in": "r²SCAN", "starting_structure": "a calculated one from the Alexandria database"}, "ground_state": {"method": "r²SCAN", "program": "our DFT code", "energy_above_hull_meV_per_atom": 78, "magnetic_order": "none"}, "notes_on_the_results": {"notes": ["The remaining notes are on the crystal's structure and ground state.", "At its size, the gap in r²SCAN is typically 20 to 40% too narrow, by our tests, and can be under half the real one.", "Spin–orbit coupling takes the ground state's density of states at the Fermi level from 0.00 to 0.15 per eV per atom."]}, "run_times": {"this_property": ["Our DFT code, r²SCAN single point with density of states, 2 runs (7 atoms, 7×7×7 k-mesh, 14×14×14 k-mesh for the density of states): 23 to 29 s each on 16 vCPUs (Intel Xeon).", "Of these, the runs added for the analysis of the shells (methods run: r²SCAN) used 7.7 vCPU-minutes.", "Of these, the runs added for the analysis of the band edges (methods run: r²SCAN) used 6.1 vCPU-minutes.", "A calculation may also rest on runs that weren't added for it."]}}